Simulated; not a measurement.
{"formula": "TlAgHfSe3", "space_group": "P2_1/m", "property": "Bader charges", "method": {"name": "r²SCAN+rVV10, with Bader's analysis of the density", "program": "our DFT code", "known_error": "In our tests on over 100 crystals, our DFT code's and VASP's mean charges of an element differed by 0.01 e in the median, and by about 0.3 e at most, in perchlorates, where our DFT code's match a calculation with all the electrons."}, "notes": ["Sites are numbered by element in the order of the structure's list, and are given only where an element's atoms differ by 0.05 e or more.", "A Bader charge is not an oxidation state: in a salt it's usually smaller, and in an alloy it also counts how the atoms share the space.", "Our own script averages the atoms' charges, and gives any maximum of the density on a bond between two like atoms of a non-metal or metalloid to those atoms.", "The values leave out spin–orbit coupling.", "The remaining notes are on the crystal's structure and ground state.", "r²SCAN+rVV10 puts Cu's and Ag's filled d levels too high, so such a compound's gap is typically 0.6 to 1.1 eV too narrow, and can close."], "values": {"mean_charges_e": {"Tl": 0.6, "Ag": 0.18, "Hf": 2.08, "Se": -0.95}, "charges_of_unlike_sites_e": {"Se1": -0.94, "Se2": -0.83, "Se3": -1.09}, "mean_basin_volumes_Å3": {"Tl": 29.3, "Ag": 18.6, "Hf": 13.3, "Se": 29.6}}, "structure": {"cell": {"a": 8.046, "b": 3.897, "c": 10.108, "beta": 108.95}, "sites": [["Tl", "2e", 0.2354, 0.25, 0.1969], ["Ag", "2e", 0.4385, 0.25, 0.8936], ["Hf", "2e", 0.8082, 0.25, 0.3421], ["Se", "2e", 0.4077, 0.25, 0.6301], ["Se", "2e", 0.7793, 0.25, 0.075], ["Se", "2e", 0.9455, 0.25, 0.6273]], "relaxed_in": "r²SCAN+rVV10", "starting_structure": "a calculated one from the Open Quantum Materials Database"}, "ground_state": {"method": "r²SCAN+rVV10", "program": "our DFT code", "energy_above_hull_meV_per_atom": 0, "magnetic_order": "none"}, "run_times": {"this_property": ["Our DFT code, r²SCAN+rVV10 single point with Bader charges (12 atoms, 120 k-points): 14 s on 16 vCPUs (Intel Xeon)."]}}